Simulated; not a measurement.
{"formula": "MnSbO4", "space_group": "Cmmm", "property": "effective masses", "method": {"name": "r²SCAN+U without spin–orbit coupling or phonons, as the bare bands' conductivity masses, averaged over each edge's carriers at 300 K", "program": "The DFT code and BoltzTraP2 26.3.1"}, "notes": ["A carrier's mass is the harmonic mean over directions.", "The distance to the next band is the least at one k-point, among the states within 0.1 eV of the edge.", "The masses are averaged over magnetic domains.", "The moments are held in their order, which a real crystal may have lost at 300 K. Another order, even of nearly the same energy, can halve or double a heavy mass.", "These masses can depend strongly on the U, and with the same U two codes differed by a quarter in one of our tests. Real carriers in such a crystal may hop as small polarons, which are left out.", "The remaining notes are on the crystal's structure and ground state.", "In our tests on oxides, the gap in r²SCAN with a U missed measured ones by 0.5 eV on average, and was about as often too wide as too narrow.", "r²SCAN+U can choose the wrong magnetic order, or give one to a crystal that really has none."], "caution": "Some of these results are doubtful; see the notes after them.", "structure": {"cell": {"a": 6.445, "b": 7.066, "c": 3.001}, "sites": [["Mn", "2a", 0, 0, 0], ["Sb", "2c", 0.5, 0, 0.5], ["O", "4h", 0.1906, 0, 0.5], ["O", "4i", 0, 0.3164, 0]], "relaxed_in": "r²SCAN+U (U = 1.7 eV on Mn)", "starting_structure": "a calculated one from the Alexandria database"}, "values": {"electron_mass_mₑ": 7.2, "electron_masses_by_direction_mₑ": {"along c": 3.0, "along a": 25, "along b": 27}, "electron_density_of_states_mass_mₑ": 15, "effective_density_of_conduction_states_at_300_K_per_cm3": 1.4e+21, "distance_to_the_next_conduction_band_of_its_spin_eV": 1.28, "hole_mass_mₑ": 3.7, "hole_masses_by_direction_mₑ": {"along b": 1.9, "along a": 6.1, "along c": 8.2}, "hole_density_of_states_mass_mₑ": 7.1, "effective_density_of_valence_states_at_300_K_per_cm3": 4.8e+20, "distance_to_the_next_valence_band_of_its_spin_eV": 0.45}, "ground_state": {"method": "r²SCAN+U", "program": "dft", "energy_above_hull_meV_per_atom": 0, "magnetic_order": "antiferromagnetic"}, "notes_on_the_results": {"notes": ["The gap of these bands, 1.90 eV, is well under HSE06's, 3.42, but HSE06 can overstate the gaps of such compounds, so either may be the nearer.", "The magnetic cell is twice as large as the crystal's primitive cell. That folds the bands, so the next band can be the same one, brought from another wavevector."], "on_the_method": {"known_error": "We have no test on magnets or on bands as narrow as its electrons' and holes', whose masses depend strongly on the functional and the U, and whose real carriers often hop as small polarons."}}, "run_times": {"this_property": ["r²SCAN+U single point with band energies, 6 runs (12 atoms, 288 k-points, spin-polarised): from 10 s (bands at 2 k-points) to 19 s (bands at 320 k-points) on 16 vCPUs (AMD EPYC), summing to 90 s.", "BoltzTraP2, band interpolation and Boltzmann transport (12 atoms, 6 bands, 637 irreducible k-points): 12 s on 4 vCPUs (AMD EPYC).", "Together these used 25 vCPU-minutes."]}}